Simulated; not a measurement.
{"formula": "La5Mg4Sn", "space_group": "P4/mmm", "property": "orbital make-up of the electronic states", "method": {"name": "r²SCAN, with Löwdin's projections of the states", "program": "our DFT code", "known_error": "In our tests on 61 crystals, our DFT code and VASP agreed within 0.05 eV on a centre and 1 point on a share nine times in ten, but another choice of orbitals often changes a share by 10 to 60% of itself, and typically moves a centre by 0.1 eV, or by 0.3 for an early metal's d and 0.7 for a metal's p."}, "notes": ["Our DFT code projects the states on free atoms' orbitals, made orthogonal by Löwdin's method, and our own script averages over energy, so counts and shares are approximate.", "A shell's centre is the mean energy of the middle 80% of its filled states, over all its element's atoms, and its marks are the means around their 10% and 90% points. Its count includes its share of the bonds, so a formally empty shell has one too.", "Energies are from the Fermi level, and states are counted down to −12 eV, or −17 for La 5d, Sn 5s and Sn 5p. A shell may have gaps between its marks, so its centre is a mean and needn't be a level. Weight in a distant band can pull a mark far out, and the centre too.", "Densities of states are of both spins, and are converged to about 5%, except beside narrow peaks and in dips. Those at the Fermi level are averaged over about 0.1 eV, so beside a steep edge they take in its tail.", "The rest of the states lies in shells that aren't named, such as most elements' outer s, or in no orbital, as between the atoms. Most metals' empty p shells aren't projected on, so their neighbours' counts and shares take in part of that weight.", "The d shell of La is wide enough to take in part of the neighbours' states, so its weight in the filled states and at the Fermi level can be too high.", "The f shell of La is empty in the free atom, so its count is mixed in from other states, and its weight in the filled states and at the Fermi level depends much on the projection.", "These states are calculated without spin–orbit coupling, which would split Sn 5p."], "caution": "The crystal's structure or ground state is in some doubt; see the notes after the results.", "values": {"filled_shells": {"La 5d": {"electrons_per_atom": 2.6, "centre_eV": -1.19, "lower_mark_eV": -2.9, "upper_mark_eV": -0.2}, "La 4f": {"electrons_per_atom": 0.1, "centre_eV": -0.74, "lower_mark_eV": -2.2, "upper_mark_eV": -0.1}, "Sn 5s": {"electrons_per_atom": 1.4, "centre_eV": -7.18, "lower_mark_eV": -7.8, "upper_mark_eV": -5.6}, "Sn 5p": {"electrons_per_atom": 2.8, "centre_eV": -1.86, "lower_mark_eV": -3.1, "upper_mark_eV": -0.5}}, "states_at_the_fermi_level_per_eV_per_atom": 0.87, "mean_states_per_eV_per_atom_in_ranges_from_the_fermi_level": {"−1.5 to 0 eV": 0.85, "−0.3 to 0 eV": 1.12, "0 to 0.3 eV": 1.0, "0 to 1.5 eV": 1.05}, "shares_at_the_fermi_level_percent": {"La 5d": 68, "Sn 5p": 8, "La 4f": 6, "Sn 5s": 1, "the rest": 17}, "states_at_the_fermi_level_per_eV_per_atom_of_its_element": {"La 5d": 1.18, "La 4f": 0.11, "Sn 5s": 0.046, "Sn 5p": 0.7}}, "structure": {"cell": {"a": 4.012, "c": 19.579}, "sites": [["La", "1a", 0, 0, 0], ["La", "2g", 0, 0, 0.2034], ["La", "2g", 0, 0, 0.4042], ["Mg", "2h", 0.5, 0.5, 0.1018], ["Mg", "2h", 0.5, 0.5, 0.2998], ["Sn", "1d", 0.5, 0.5, 0.5]], "relaxed_in": "r²SCAN", "starting_structure": "a calculated one from the Alexandria database"}, "ground_state": {"method": "r²SCAN", "program": "our DFT code", "energy_above_hull_meV_per_atom": 58, "magnetic_order": "ferrimagnetic", "kind_of_order_is_decided_in_this_method": false}, "notes_on_the_results": {"notes": ["Within 1.5 eV of the Fermi level the density of states, per eV and atom and averaged over about 0.1 eV, is highest (1.92) at the upper end of that range. Within 1.5 eV of the Fermi level it is lowest (0.42) at −1.35 eV.", "The remaining notes are on the crystal's structure and ground state.", "Started from a learned potential's guess instead, DFT relaxes the crystal into another form, with space group P4/mmm and 31.53 Å³ per atom, which is 5 meV per atom lower.", "The magnetic order is undecided, since the lowest states are too close to rank with confidence. DFT often gives a metal weak moments that the real one lacks, so this one's may not be real."]}, "run_times": {"this_property": ["Our DFT code, r²SCAN single point with density of states, 2 runs (10 atoms, 1,024-point k-mesh for the density of states, spin-polarised): 59 s (243 k-points) and 65 s (507 k-points) on 16 vCPUs (AMD EPYC)."]}}